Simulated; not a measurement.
{"formula": "AgZn2AlSe4", "space_group": "I-42m", "property": "relaxed structure and formation energy", "method": {"name": "r²SCAN", "program": "dft", "known_error": "On compounds other than oxides and halides in our tests, it missed measured formation enthalpies by 0.06 eV per atom and volumes by 1.6% on average. Its competing phases and elements may have used any of our builds. Put on one zero, their energies agreed within 0.13 meV per atom in nine of ten, but about one magnetic run in fifty ended in another state."}, "notes": ["A learned potential took the relaxation's first steps, and DFT finished it. No distortion of lower symmetry was looked for, except any that an order of spins or orbitals brings, so the crystal may be unstable against one.", "The hull is built from a list of measured and predicted phases of these elements, in the same method. Most of those were relaxed by a learned potential and then loosely by DFT, which in a few left the potential's cell as it was.", "In our tests the cohesive energies of 22 transition metals missed by 0.4 eV per atom on average, and a compound carries its elements' errors in proportion.", "The formation energy is relative to fcc Ag, hcp Zn, fcc Al and trigonal Se.", "Our list of phases has no other structure of this formula, so none was compared.", "r²SCAN puts Cu's and Ag's filled d levels too high, so such a compound's gap is typically 0.6 to 1.1 eV too narrow, and can close."], "values": {"formation_energy_eV_per_atom": -0.785, "energy_above_hull_meV_per_atom": 10, "cohesive_energy_eV_per_atom": 3.22, "band_gap_eV": 1.66, "gap_is_direct": true, "least_direct_gap_eV": 1.66, "density_g_per_cm3": 5.1, "volume_Å3_per_atom": 23.66, "magnetic_order": "none", "dimensions_of_bonding": 3, "is_polar": false, "nearest_neighbours_Å": {"Al–Se": 2.4, "Zn–Se": 2.47, "Ag–Se": 2.63}, "neighbours": {"Ag": "4 Se at 2.63 Å [AgSe₄ tetrahedron]", "Zn": "4 Se at 2.47 Å [ZnSe₄ tetrahedron]", "Al": "4 Se at 2.40 Å [AlSe₄ tetrahedron]", "Se": "1 Al at 2.40 Å, 2 Zn at 2.47 Å and 1 Ag at 2.63 Å"}, "lowest_mixture_of_other_formulas": [{"formula": "ZnSe", "space_group": "F-43m", "share_of_atoms": 0.5, "formation_energy_eV_per_atom": -0.851, "structure_is_from": "the Materials Project"}, {"formula": "AgAlSe2", "space_group": "I-42d", "share_of_atoms": 0.5, "formation_energy_eV_per_atom": -0.741, "structure_is_from": "the Materials Project"}], "energy_above_that_mixture_meV_per_atom": 10}, "structure": {"cell": {"a": 5.813, "c": 11.202}, "sites": [["Ag", "2a", 0, 0, 0], ["Zn", "4d", 0, 0.5, 0.25], ["Al", "2b", 0, 0, 0.5], ["Se", "8i", 0.2328, 0.2328, 0.3714]], "relaxed_in": "r²SCAN", "before_relaxation": {"source": "a calculated one, made by putting other elements into a structure from the Materials Project or the Crystallography Open Database and relaxing it with the learned potential PET-OMat", "space_group": "I-42m", "cell": {"a": 5.859, "c": 11.368}, "sites": [["Ag", "2a", 0, 0, 0], ["Zn", "4d", 0, 0.5, 0.25], ["Al", "2b", 0, 0, 0.5], ["Se", "8i", 0.2336, 0.2336, 0.3723]]}}, "notes_on_the_results": {"notes": ["Through its 4 Se, Ag shares corners with 8 Zn and 4 Al. Through its 4 Se, Zn shares corners with 4 Ag, 4 Zn (Zn–Se–Zn 113°) and 4 Al. Through its 4 Se, Al shares corners with 4 Ag and 8 Zn.", "No moments survive from a start with parallel spins.", "The band gap is direct, at Γ."]}, "run_times": {"relaxation_and_ground_state": ["The learned potential PET-MAD, first guess at the structure, which DFT may not use (8 atoms): 13 s on 4 vCPUs (Intel Xeon).", "r²SCAN single point, 2 runs (8 atoms): 11 s (75 k-points, spin-polarised) and 13 s (200 k-points) on 4 vCPUs (AMD EPYC).", "r²SCAN relaxation (8 atoms, 75 k-points, 3 steps): 9 s on 4 vCPUs (AMD EPYC).", "r²SCAN single point with band energies, 2 runs (8 atoms, 75 k-points): 8 s (bands at 3 k-points) and 17 s (bands at 49 k-points) on 4 vCPUs (AMD EPYC).", "Together these used 4.7 vCPU-minutes."]}}